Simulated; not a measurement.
{"material": "P6/mmm TaB₂(10-11) on I4/mcm CuAl₂(110)", "family": "joints between two conductors", "design": {"substrate": "CuAl2", "film": "TaB2", "fit": 1}, "method": "One abrupt interface between two stoichiometric slabs in vacuum, at 0 K, with the film strained to the substrate. Indices are on the axes of each space group's standard setting. Each crystal was relaxed beforehand in r²SCAN+rVV10 in VASP. The learned potential PET-MAD ranked its faces and endings, and with D3 chose the arrangement, and but for magnetic metals and some other magnets set the film's thinning and inner displacements and each slab's far face, which DFT holds as they are. r²SCAN+rVV10 in our DFT code (PAW, 480 eV, dipole correction) relaxed up to 6 Å on each side of the interface, and the same atoms of each slab alone, for up to three pairs of endings. The values are those of the pair with the highest work of separation less the cost of its two cuts, which is the potential's less what the bare slabs gain in DFT.", "check_against_measurements": {"summary": "The works were compared with published values for 30 pairs. The 6 pairs of solid elements, whose values rest on estimated surface energies, were 0.27 J/m² off (root mean square), but the 24 of a metal on a carbide, nitride or boride, mostly measured as liquid drops and then raised by 28% (the median by which the solid metals' calculated surface energies exceed their liquids' measured surface tensions), were 1.3 J/m² too high on average, and their differences hardly beat predicting none (1.15 against 1.26 J/m²). The work functions of 41 faces, nearly all of elements, were 0.31 eV off, and 0.11 eV too low on average. Works between other compounds, and the distance, are unchecked. About a fifth of the library was added after this comparison: most of its magnets, ordered alloys and semimetals, every crystal of over 24 atoms, and those with Pr, Nd or a noble gas.", "properties": {"work of separation": {"bar": "missed, with an error in a change of 1.18 J/m², against a bar of 0.45 and 1.44 for predicting no change", "least_change_taken_as_resolved": "1.45 J/m²"}, "contact potential": {"bar": "missed, with an error in a change of 0.41 eV, against a bar of 0.30 and 0.82 for predicting no change", "least_change_taken_as_resolved": "0.45 eV"}}}, "warnings": ["Nothing tests how far the two crystals would react in time, or whether this interface could be grown. Other faces, endings or oxygen contents can give very different values."], "substrate": {"formula": "CuAl2", "space_group": "I4/mcm", "lattice_lengths_A": [5.99, 5.99, 4.791], "face": "(110)", "cells_in_the_ending": 1, "outer_planes_before_relaxing": "Al, Cu₂ at 0.8 Å, Al at 1.5 Å, Al₂ at 2.9 Å", "on_the_relaxed_bare_face": "each element's outermost atom lies at a depth of 0.0 Å for Al and 0.5 Å for Cu", "bare_work_function_eV": 4.47}, "film": {"formula": "TaB2", "space_group": "P6/mmm", "lattice_lengths_A": [3.082, 3.082, 3.31], "face": "(10-11)", "cells_in_the_ending": 1, "outer_planes_before_relaxing": "B, Ta at 0.3 Å, B at 0.7 Å, B at 2.1 Å", "on_the_relaxed_bare_face": "each element's outermost atom lies at a depth of 0.0 Å for B and 0.4 Å for Ta", "note": "The lattice lengths are the unstrained crystal's, and the bare levels the strained film's.", "bare_work_function_eV": 4.52}, "fit": "6 cells of TaB₂(10-11) on 4 of CuAl₂(110), with [10-1-2] along [1-10], in 81.2 Å² and 180 atoms; the film is strained by +3.6% and −0.4% in the plane and −0.6% along its normal", "values": {"work_of_separation_J_per_m2": 2.47, "shortest_distance_across_A": 2.17, "contact_potential_eV": 0.05}, "standard_errors": {"work_of_separation_J_per_m2": 0.01, "contact_potential_eV": 0.02}, "definitions": {"work_of_separation_J_per_m2": "The energy to part the interface into two relaxed slabs, with the film still strained.", "shortest_distance_across_A": "The shortest distance between an atom of the substrate and one of the film.", "contact_potential_eV": "The film's work function less the substrate's, on the bare faces that join.", "standard_errors": "Rough allowances for tied endings, a field in a slab, charge in r²SCAN's bands or a semimetal's gap on the k-mesh. They aren't statistical, and leave out the method's own error."}, "search": ["the learned potential PET-MAD, with D3's dispersion, relaxed 32 placings of 2 pairs of endings, and has a work of separation of 2.85 J/m² for this one", "CuAl₂ ends, before relaxing and in one cell of its face, in Al, Cu₂ at 0.8 Å, Al at 1.5 Å, Al₂ at 2.9 Å", "TaB₂ ends, before relaxing and in one cell of its face, in B, Ta at 0.3 Å, B at 0.7 Å, B at 2.1 Å"], "other_endings": ["in the same DFT with CuAl₂ ending in Al₂, Al at 1.3 Å, Cu₂ at 2.1 Å, Al at 2.9 Å, which ranks 0.02 J/m² behind: contact potential +0.02 eV and work of separation 2.46 J/m², with a bare work function of 4.50 eV for CuAl₂ and B–Al nearest across (its joined cell's furthest atom, of Al, moved 0.39 Å)", "another pair of endings ties with the first, in this ranking or in the potential's alone, so its values could have come first"], "bonding": "shortest distance across 2.17 Å (B–Cu, the film's atom first); contacts within 1.17 times their covalent radii and 0.7 Å of both atoms' shortest: B–Cu 7.4 per nm² at 2.17–2.40 Å, B–Al 7.4 per nm² at 2.22–2.36 Å, Ta–Al 4.9 per nm² at 2.75–2.76 Å, Ta–Cu 7.4 per nm² at 2.75–2.86 Å", "structure": {"cell_A": [[0.0, 8.471, 0.0], [-9.582, 0.0, 0.0], [0.0, 0.0, 38.4]], "symbols": "Al Al Al Cu Cu Al Al Al Al Cu Cu Al Al Al Al Cu Cu Al Al Al Al Cu Cu Al Al Al Al Cu Cu Al Al Al Al Cu Cu Al Al Al Al Cu Cu Al Al Al Al Cu Cu Al Al Al Al Cu Cu Al Al Al Al Cu Cu Al Al Al Al Cu Cu Al Al Al Al Cu Cu Al B Ta B B Ta B B Ta B B Ta B B Ta B B Ta B B Ta B B Ta B B Ta B B Ta B B Ta B B Ta B B Ta B B Ta B B Ta B B Ta B B Ta B B Ta B B Ta B B Ta B B Ta B B Ta B B Ta B B Ta B B Ta B B Ta B B Ta B B Ta B B Ta B B Ta B B Ta B B Ta B B Ta B B Ta B B Ta B B Ta B", "substrate_atoms": 72, "positions_from_the_learned_potential_A": [[-2.4, 7.73, 7.4], [-2.4, 4.98, 7.41], [-4.8, 6.36, 8.65], [-1.2, 0.0, 9.54], [-3.6, 0.01, 9.54], [-2.4, 6.36, 10.24], [-4.79, 7.7, 11.64], [-4.79, 5.02, 11.64], [-2.4, 6.35, 12.96], [-3.59, 0.01, 13.75], [-1.2, 8.46, 13.75], [-4.78, 6.37, 14.42], [-2.39, 7.78, 15.92], [-2.36, 5.07, 15.8], [-4.71, 6.46, 17.07], [-3.58, 4.32, 17.77], [-5.91, 4.3, 18.01], [-2.32, 6.41, 18.49], [-0.0, 3.5, 7.4], [-0.01, 0.75, 7.41], [-2.4, 2.12, 8.65], [-8.39, 4.24, 9.54], [-1.2, 4.24, 9.54], [-0.01, 2.12, 10.24], [-2.4, 3.47, 11.64], [-2.4, 0.78, 11.64], [-0.0, 2.12, 12.96], [-1.2, 4.22, 13.75], [-8.39, 4.25, 13.74], [-2.39, 2.11, 14.5], [-9.58, 3.54, 15.91], [-0.03, 0.84, 15.8], [-2.36, 2.08, 17.17], [-1.1, 8.46, 18.02], [-3.58, 0.04, 18.15], [-0.06, 2.17, 18.48], [-7.19, 7.73, 7.4], [-7.2, 4.98, 7.41], [-0.0, 6.36, 8.65], [-5.99, 0.0, 9.54], [-8.39, 0.01, 9.54], [-7.19, 6.36, 10.24], [-0.0, 7.7, 11.64], [-0.0, 5.02, 11.64], [-7.19, 6.35, 12.96], [-8.39, 8.46, 13.74], [-5.99, 0.01, 13.73], [-0.01, 6.34, 14.49], [-7.15, 7.69, 15.79], [-7.18, 4.95, 15.84], [-0.02, 6.32, 17.16], [-8.38, 4.28, 18.15], [-1.28, 4.23, 18.02], [-7.17, 6.39, 18.16], [-4.8, 3.5, 7.4], [-4.8, 0.75, 7.41], [-7.19, 2.12, 8.65], [-3.6, 4.24, 9.54], [-5.99, 4.24, 9.54], [-4.8, 2.12, 10.24], [-7.19, 3.47, 11.64], [-7.19, 0.78, 11.64], [-4.79, 2.12, 12.96], [-5.99, 4.25, 13.73], [-3.59, 4.23, 13.74], [-7.19, 2.13, 14.41], [-4.82, 3.46, 15.79], [-4.79, 0.71, 15.85], [-7.24, 2.22, 17.06], [-6.05, 0.06, 18.01], [-8.38, 0.09, 17.77], [-4.79, 2.15, 18.17], [-3.59, 6.84, 31.0], [-5.19, 5.06, 30.6], [-5.19, 7.49, 30.72], [-5.19, 0.11, 28.98], [-3.59, 6.77, 28.62], [-3.59, 0.7, 28.3], [-5.19, 6.08, 26.92], [-5.19, 0.01, 26.58], [-3.59, 6.64, 26.23], [-3.59, 7.76, 24.86], [-5.19, 5.92, 24.53], [-5.19, 8.31, 24.17], [-3.6, 5.21, 22.82], [-3.59, 7.61, 22.46], [-5.2, 5.79, 22.13], [-5.19, 6.88, 20.67], [-3.61, 5.07, 20.49], [-3.62, 7.45, 20.06], [-6.79, 6.84, 31.0], [-8.38, 5.06, 30.6], [-8.38, 7.49, 30.72], [-8.38, 0.11, 28.98], [-6.79, 6.77, 28.62], [-6.79, 0.7, 28.3], [-8.38, 6.08, 26.92], [-8.38, 0.01, 26.58], [-6.79, 6.64, 26.23], [-6.79, 7.76, 24.86], [-8.39, 5.92, 24.52], [-8.38, 8.31, 24.17], [-6.8, 5.22, 22.82], [-6.79, 7.61, 22.45], [-8.4, 5.8, 22.11], [-8.41, 6.91, 20.6], [-6.81, 5.08, 20.5], [-6.76, 7.5, 20.03], [-5.19, 2.61, 31.0], [-6.79, 0.82, 30.6], [-6.79, 3.25, 30.72], [-6.79, 4.35, 28.98], [-5.19, 2.53, 28.62], [-5.19, 4.94, 28.3], [-6.79, 1.84, 26.92], [-6.79, 4.24, 26.58], [-5.19, 2.41, 26.23], [-5.19, 3.52, 24.86], [-6.79, 1.68, 24.53], [-6.79, 4.08, 24.17], [-5.18, 0.98, 22.81], [-5.19, 3.37, 22.45], [-6.78, 1.55, 22.13], [-6.79, 2.64, 20.67], [-5.16, 0.84, 20.5], [-5.22, 3.26, 20.03], [-0.4, 6.84, 31.0], [-2.0, 5.06, 30.6], [-2.0, 7.49, 30.72], [-2.0, 0.11, 28.98], [-0.4, 6.77, 28.62], [-0.4, 0.7, 28.3], [-2.0, 6.08, 26.92], [-2.0, 0.01, 26.58], [-0.4, 6.64, 26.23], [-0.4, 7.76, 24.86], [-1.99, 5.92, 24.52], [-2.0, 8.31, 24.17], [-0.4, 5.21, 22.8], [-0.4, 7.61, 22.45], [-2.0, 5.78, 22.12], [-2.0, 6.89, 20.72], [-0.4, 5.09, 20.45], [-0.44, 7.47, 19.98], [-8.38, 2.61, 31.0], [-0.4, 0.82, 30.6], [-0.4, 3.25, 30.72], [-0.4, 4.35, 28.98], [-8.38, 2.53, 28.62], [-8.39, 4.94, 28.3], [-0.4, 1.84, 26.92], [-0.4, 4.24, 26.58], [-8.39, 2.41, 26.23], [-8.39, 3.52, 24.86], [-0.4, 1.68, 24.52], [-0.4, 4.08, 24.17], [-8.38, 0.97, 22.82], [-8.39, 3.37, 22.46], [-0.4, 1.54, 22.12], [-0.4, 2.66, 20.71], [-8.37, 0.84, 20.49], [-8.36, 3.22, 20.06], [-2.0, 2.61, 31.0], [-3.59, 0.82, 30.6], [-3.59, 3.25, 30.72], [-3.59, 4.35, 28.98], [-2.0, 2.53, 28.62], [-2.0, 4.94, 28.3], [-3.59, 1.84, 26.92], [-3.59, 4.24, 26.58], [-2.0, 2.41, 26.23], [-2.0, 3.52, 24.86], [-3.59, 1.68, 24.52], [-3.59, 4.08, 24.17], [-2.0, 0.97, 22.8], [-1.99, 3.37, 22.45], [-3.58, 1.57, 22.11], [-3.58, 2.67, 20.6], [-2.0, 0.86, 20.45], [-1.96, 3.24, 19.98]], "relaxed_positions_A": [[-2.4, 7.73, 7.4], [-2.4, 4.98, 7.41], [-4.8, 6.36, 8.65], [-1.2, 0.0, 9.54], [-3.6, 0.01, 9.54], [-2.4, 6.36, 10.24], [-4.79, 7.7, 11.64], [-4.79, 5.02, 11.64], [-2.4, 6.35, 12.96], [-3.59, 0.02, 13.74], [-1.2, 8.47, 13.75], [-4.78, 6.37, 14.41], [-2.4, 7.8, 15.93], [-2.36, 5.09, 15.82], [-4.76, 6.45, 17.07], [-3.6, 4.34, 17.8], [-5.92, 4.31, 18.07], [-2.34, 6.41, 18.51], [-0.0, 3.5, 7.4], [-0.01, 0.75, 7.41], [-2.4, 2.12, 8.65], [-8.39, 4.24, 9.54], [-1.2, 4.24, 9.54], [-0.01, 2.12, 10.24], [-2.4, 3.47, 11.64], [-2.4, 0.78, 11.64], [0.0, 2.12, 12.96], [-1.2, 4.23, 13.75], [-8.39, 4.26, 13.74], [-2.39, 2.11, 14.52], [-9.57, 3.56, 15.92], [-0.03, 0.86, 15.82], [-2.37, 2.1, 17.21], [-1.11, 8.47, 18.07], [-3.59, 0.06, 18.24], [-0.05, 2.17, 18.51], [-7.19, 7.73, 7.4], [-7.2, 4.98, 7.41], [-0.0, 6.36, 8.65], [-5.99, 0.0, 9.54], [-8.39, 0.01, 9.54], [-7.19, 6.36, 10.24], [-0.0, 7.7, 11.64], [-0.0, 5.02, 11.64], [-7.19, 6.35, 12.96], [-8.39, 8.46, 13.74], [-5.99, 0.02, 13.73], [-0.01, 6.34, 14.52], [-7.16, 7.72, 15.82], [-7.19, 4.98, 15.86], [-0.02, 6.34, 17.21], [-8.39, 4.29, 18.24], [-1.28, 4.24, 18.06], [-7.19, 6.41, 18.2], [-4.8, 3.5, 7.4], [-4.8, 0.75, 7.41], [-7.19, 2.12, 8.65], [-3.6, 4.24, 9.54], [-5.99, 4.24, 9.54], [-4.8, 2.12, 10.24], [-7.19, 3.47, 11.64], [-7.19, 0.78, 11.64], [-4.79, 2.12, 12.96], [-5.98, 4.25, 13.73], [-3.58, 4.23, 13.74], [-7.19, 2.14, 14.41], [-4.82, 3.49, 15.82], [-4.79, 0.74, 15.86], [-7.21, 2.21, 17.07], [-6.05, 0.08, 18.07], [-8.38, 0.11, 17.8], [-4.78, 2.18, 18.21], [-3.59, 6.82, 31.08], [-5.19, 5.03, 30.68], [-5.19, 7.47, 30.8], [-5.19, 0.09, 29.06], [-3.59, 6.74, 28.69], [-3.59, 0.68, 28.38], [-5.19, 6.05, 27.0], [-5.19, -0.02, 26.66], [-3.59, 6.62, 26.31], [-3.59, 7.73, 24.94], [-5.19, 5.9, 24.61], [-5.19, 8.3, 24.24], [-3.6, 5.19, 22.88], [-3.6, 7.59, 22.55], [-5.19, 5.76, 22.19], [-5.19, 6.87, 20.75], [-3.6, 5.07, 20.56], [-3.61, 7.44, 20.11], [-6.79, 6.82, 31.08], [-8.39, 5.03, 30.68], [-8.39, 7.47, 30.8], [-8.39, 0.09, 29.06], [-6.79, 6.74, 28.69], [-6.79, 0.68, 28.38], [-8.39, 6.05, 27.0], [-8.39, -0.02, 26.66], [-6.79, 6.62, 26.31], [-6.79, 7.73, 24.94], [-8.38, 5.9, 24.6], [-8.38, 8.3, 24.25], [-6.79, 5.2, 22.88], [-6.79, 7.58, 22.54], [-8.39, 5.77, 22.16], [-8.41, 6.9, 20.69], [-6.81, 5.07, 20.57], [-6.76, 7.48, 20.1], [-5.19, 2.58, 31.08], [-6.79, 0.8, 30.68], [-6.79, 3.23, 30.8], [-6.79, 4.32, 29.06], [-5.19, 2.51, 28.69], [-5.19, 4.91, 28.38], [-6.79, 1.82, 27.0], [-6.79, 4.22, 26.66], [-5.19, 2.38, 26.31], [-5.19, 3.5, 24.94], [-6.79, 1.67, 24.61], [-6.79, 4.06, 24.24], [-5.19, 0.96, 22.88], [-5.19, 3.34, 22.54], [-6.79, 1.52, 22.19], [-6.79, 2.64, 20.75], [-5.17, 0.84, 20.57], [-5.22, 3.25, 20.1], [-0.4, 6.82, 31.08], [-2.0, 5.03, 30.68], [-2.0, 7.47, 30.8], [-2.0, 0.09, 29.06], [-0.4, 6.74, 28.69], [-0.4, 0.68, 28.38], [-2.0, 6.05, 27.0], [-2.0, -0.02, 26.66], [-0.4, 6.62, 26.31], [-0.4, 7.73, 24.94], [-2.0, 5.9, 24.6], [-2.0, 8.3, 24.24], [-0.4, 5.19, 22.87], [-0.4, 7.59, 22.55], [-2.0, 5.75, 22.18], [-2.0, 6.89, 20.79], [-0.4, 5.08, 20.54], [-0.43, 7.45, 20.08], [-8.39, 2.58, 31.08], [-0.4, 0.8, 30.68], [-0.4, 3.23, 30.8], [-0.4, 4.32, 29.06], [-8.38, 2.51, 28.69], [-8.39, 4.91, 28.38], [-0.4, 1.82, 27.0], [-0.4, 4.22, 26.66], [-8.39, 2.38, 26.31], [-8.39, 3.5, 24.94], [-0.4, 1.66, 24.6], [-0.4, 4.07, 24.24], [-8.39, 0.95, 22.88], [-8.38, 3.35, 22.54], [-0.4, 1.52, 22.18], [-0.4, 2.66, 20.79], [-8.38, 0.83, 20.56], [-8.37, 3.2, 20.12], [-2.0, 2.58, 31.08], [-3.59, 0.8, 30.68], [-3.59, 3.23, 30.8], [-3.59, 4.32, 29.06], [-2.0, 2.51, 28.69], [-2.0, 4.91, 28.38], [-3.59, 1.82, 27.0], [-3.59, 4.22, 26.66], [-2.0, 2.38, 26.31], [-2.0, 3.5, 24.94], [-3.6, 1.67, 24.6], [-3.6, 4.06, 24.25], [-2.0, 0.96, 22.87], [-2.0, 3.36, 22.55], [-3.59, 1.54, 22.16], [-3.57, 2.67, 20.69], [-2.0, 0.85, 20.54], [-1.96, 3.22, 20.08]], "largest_force_eV_per_A": 0.018}, "run_times": ["structure search with the learned potential PET-MAD and D3 (180 atoms): 174 s on 16 vCPUs (Intel Xeon).", "r²SCAN+rVV10 relaxation of a slab in our DFT code, 5 runs (72 to 180 atoms): 26 to 228 s each on 16 vCPUs (AMD EPYC).", "r²SCAN+rVV10 single point of a slab in our DFT code, 5 runs (72 to 180 atoms): 34 to 380 s each on 16 vCPUs (AMD EPYC)."]}